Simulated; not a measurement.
{"title": "A matched pair for the selective deposition of Mo: MoO₂Cl₂, with Hthd as the inhibitor, on Mo(110) and on Si₃N₄", "precursor": "MoO₂Cl₂ [dichlorodioxomolybdenum]", "inhibitor": "Hthd [2,2,6,6-tetramethyl-3,5-heptanedione (enol)]", "co-reactant": "H₂ [hydrogen]", "series": ["Selective deposition: MoO₂Cl₂ [dichlorodioxomolybdenum], after each inhibitor, on two surfaces. The first is bare Mo(110), and the second is amorphous Si₃N₄ with 4.3 NH₂ and 4.3 NH per nm²"], "method": "Plane-wave PAW DFT, on periodic slabs. Learned potentials quenched any glass and proposed the poses and paths, and r²SCAN+rVV10 refined the lowest, so it gives the structures, bond lengths and charges. The other functionals' energies are single points on those structures, with hybrids only where the slab has a gap. A lower pose or path may exist, and only a few sorts of first reaction were searched. On a layer those were up to three sorts at what is left of the surface, and one attack on the inhibitor.", "known_errors": "Such calculations failed our test of whether they predict a measured selectivity. A kinetic rule, which we fixed beforehand, turned their energies into a call of growth on one surface, on the other, or with no selectivity. It was right for 22 of 50 published cases (44%), where always saying “no selectivity” is right for 25. Of the 25 selective cases it got 6 and had 3 backwards, and it called 9 of the other 25 selective. Where all the functionals agreed it was right for 19 of 38. On 24 further cases it got 11, as does that same guess. This tests the slabs, the energies and that rule together, and says nothing of any one energy's accuracy. The simpler comparisons of rates that are given here weren't tested themselves, and neither they nor the methods' agreement should be read as a forecast of whether or where a film grows. Each surface is one small, ideal patch, which is taken to stay as it is. A rate is that of the most reactive site that was found, however scarce, so a face with few such sites can seem as reactive as one with many. Steps, grain boundaries, dirt, later reactions, the precursor's decomposition in the gas and the growth of nuclei are left out, so a ratio of first steps' rates isn't a film's selectivity. This method's transition states missed our check against measurements: r²SCAN+rVV10 put 18 of 19, mostly of small molecules on silicon and metals, lower against the gas than experiments do, and was off by 0.38 eV on average (76% of their mean size, or 3.7 decades in a rate at 250 °C), and rev-vdW-DF2 by 0.30 eV (59%). A second check judged r²SCAN+rVV10's mean errors by pass marks that we fixed beforehand. Its measurements are mostly of small molecules, and its desorptions mostly of weakly bound ones, near 200 K. The 55 free-energy barriers to desorption from metals were 22% off, mostly too high, which passes, but is no better than guessing one value for all (rev-vdW-DF2 was 30% off, mostly too low, and misses). Without Au and Ag r²SCAN+rVV10's error is 32%, which would miss. The 31 on bare oxides and graphite were 18% off, which passes (rev-vdW-DF2 was 29% off, and misses). The 20 prefactors of desorption were 1.5 decades off, mostly too high, which only just passes, but is no better than guessing one value for all. The 16 free-energy barriers to a first reaction on metals were 26% off, mostly too low, which misses (rev-vdW-DF2 was 26% off, mostly too low, and misses). The 14 free-energy barriers to a layer's decomposition on metals were 51% off, mostly too high, which misses, and is no better than guessing one value for all (rev-vdW-DF2 was 50% off, and misses). The worst was four times too high, in a perfect layer that left its fragments no free site, and 3 more layers gave no value. The 10 chances that a precursor reacts at a collision were 4.2 decades off, too high in 8, which misses, and is no better than guessing one value for all (rev-vdW-DF2 was 4.0 decades off, too high in 8, and misses). About half of those references are our estimates from the dose that saturates a face, whereas the calculation is for its best site. The 12 chances that H₂ or CH₄ reacts at a collision with a metal were 1.6 decades off, too high in 12, which passes (rev-vdW-DF2 was 1.0 decades off, too high in 10, and passes). The 43 full layers' densities were 27% off, which misses. On metals the outcome was right for 42 of 43 molecules that react on heating, and 18 of 27 that leave whole, which misses. Another 5 of its slowest cases hadn't ended. No rate was checked for a precursor of Mo, Ru or Hf, on a native oxide, or for any precursor on a layer. The Si₃N₄ slab isn't in its lowest form. The values here count from the slab as it was prepared, unless they say otherwise.", "definitions": "Energies are electronic ones, in eV, with no zero-point term. A binding energy, a top and a reaction energy count from the surface and the molecule apart, and are negative where they lie lower. A reaction's top is its highest saddle, or what stands in for one, and its products may lie higher still. Its barrier is that top above the whole molecule's bound state, as it's given. No barrier was searched between that state and the gas or a path's start, so the desorption barrier is taken as the binding's size. A reaction's values are those of the site where its path was followed, and its product may lie lower at another. A table of the fastest reaction's rates takes each method's own fastest at each temperature. But on a layer each reaction's way in from the gas was followed too, and gives the top where it's the harder step. A layer's loss counts from the intact layer, with any co-reactant apart. It's that of one of the better-held molecules, so a weaker one may go sooner, and the last ones later. A method that has no value for it is given r²SCAN+rVV10's in the fates. Those and the uptakes are a freshly dosed layer's, before any co-reactant. A star marks what is bound to the surface, and ·H a molecule or ligand that has taken up a hydrogen.", "rates": {"about": "Rates are by transition-state theory, from each named method's energies on r²SCAN+rVV10's structures, with a value for each temperature. The spread is the range of the methods' logarithms. rev-vdW-DF2 and optB88-vdW are close kin, so their agreement shows little. Gases are ideal, with their translation, rigid rotation, symmetry number and spin. Calculated vibrations are r²SCAN+rVV10's harmonic ones, of the whole molecule and of the surface's light atoms that it engages. A small imaginary one counts as real, and any under 50 cm⁻¹ is raised to that. Vibrations from the clean face are r²SCAN+rVV10's harmonic ones for the same sort of state without the inhibitor, so they leave out any entropy that crowding takes. Estimated vibrations come from a rule of ours, which turns a gas's rigid motions into soft vibrations and is fitted to calculated ones, so their prefactors are only typical ones. On 919 calculated states, most of them outside that fit, it misses the free energy's thermal part by 12% on average (about 13-fold in a rate at 280 °C), and by far more with bulky ligands, so it's shifted to match a like calculated state where there is one. Every site is taken to cover 0.2 nm², to match the calculated one, to ignore its neighbours and to trap each molecule that strikes it while it's empty. Desorption follows from that by detailed balance. “At once” marks a constant over kT/h, about 10¹³ s⁻¹, where this theory fails and no spread is given. A reaction's rate is how fast an unreacted site is converted for good, if that were its only reaction. A product can fall back until its by-product leaves, or until a further step uses it up, which is assumed to take a second. Only the time that a site spends unreacted is counted, so a rate can exceed that step's. A reaction with no barrier, whose product lies below the bound molecule, is taken straight from the gas, with no wait as that molecule, so its rate is an upper limit. A layer's group that leaves as a molecule counts as lost only once it's in the gas. An H atom that splits off an arriving molecule on a metal is assumed not to return. The rate includes the wait for a molecule, so it can't exceed the collisions, and methods that all reach that limit may still differ on the barrier. Tunnelling, other conformers and a weakly bound molecule's free gliding are left out, so the spread isn't the whole error. These are single steps on an ideal face, and not rates of growth.", "celsius": [250, 400, 550], "pressures_Pa": {"inhibitor": 100, "co-reactant": 100}}, "surfaces": {"Mo(110)": {"is": "bare Mo(110)", "work_function_eV": {"r²SCAN+rVV10": 4.74}}, "Si₃N₄": {"is": "amorphous Si₃N₄ with 4.3 NH₂ and 4.3 NH per nm²", "note": "This is one patch of 1.2 nm² of one glass, whose sites differ from each other and from other patches'. Its top has tetrahedra that share an edge, which may be unusually reactive.", "slab's_band_edges_from_the_vacuum_eV": {"r²SCAN+rVV10": {"highest_filled": -4.53, "lowest_empty": -0.76}, "HSE06-D3(BJ)": {"highest_filled": -5.15, "lowest_empty": -0.75}}}}, "precursor_on_the_clean_surfaces": {"Mo(110)": {"cell": "1.12 nm², 64 atoms before the gas, 3×3 k-points and 540 eV", "doubts": ["Some of these results are doubtful; see the notes after them."], "whole_molecule": {"held_by": "4 bonds between its Mo and the face's Mo, 4 bonds between its O and the face's Mo and 5 bonds between its Cl and the face's Mo", "shortest_distances_Å": {"its Mo to the face's Mo": 2.39, "its O to the face's Mo": 1.91, "its Cl to the face's Mo": 2.51}, "its_most_stretched_bond": "Mo–Cl, by 27%", "bader_charge_of_the_bound_molecule_e": -2.42, "binding_energy_eV": {"r²SCAN+rVV10": -5.06, "rev-vdW-DF2": -4.54, "optB88-vdW": -4.52, "spread": "0.54 eV (11%)"}, "vibrations": "calculated", "desorption": {"log10_prefactor_per_second_at_400_C": 17.6, "log10_rate_constant_per_second": {"r²SCAN+rVV10": [-30.1, -19.5, -12.7], "rev-vdW-DF2": [-25.1, -15.5, -9.5], "optB88-vdW": [-24.9, -15.4, -9.4], "spread": [5.2, 3.3]}}}, "fastest_reaction_by_r²SCAN+rVV10_at_400_C": {"equation": "MoO₂Cl₂ → MoO₂Cl* + Cl*", "doubts": ["Some of these results are doubtful; see the notes after them."], "sort": "scission of its Mo–Cl bond", "bader_charge_of_the_gas's_atoms_at_its_end_e": -2.71, "reaction_energy_eV": {"r²SCAN+rVV10": -5.98, "rev-vdW-DF2": -5.35, "optB88-vdW": -5.3, "spread": "0.68 eV (11%)"}, "vibrations": "calculated", "notes_on_the_results": {"doubts": ["No barrier was found on the path to its product, so its rate is an upper limit.", "Its reaction energy is that of a lower form of the product, to which no way was calculated."]}}, "other_reactions": [{"equation": "MoO₂Cl₂ → MoOCl* + O* + Cl*, in which further bonds part too", "doubts": ["Some of these results are doubtful; see the notes after them."], "r²SCAN+rVV10": {"reaction_energy_eV": -6.15}, "notes_on_the_results": {"doubts": ["Another proposed path, which might be lower, came to nothing in DFT.", "One of its bonds parts where no saddle was located, so its saddle is that of another stage.", "Bonds other than its own changed too, and the energies include that."]}}], "notes_on_the_results": {"doubts": ["The bound molecule has a bond far longer than in the gas (Mo–Cl, by 27%), so it's only loosely called whole.", "The single point of the bound molecule has a force of 0.18 eV/Å, where the run that made its structure had 0.02. That run had no spin, and the single point has moments."]}}, "Si₃N₄": "It isn't given here."}, "inhibitor_on_the_clean_surfaces": {"Mo(110)": {"cell": "1.54 nm², 88 atoms before the gas, 3×3 k-points and 540 eV", "whole_molecule": {"held_by": "4 bonds between its C and the face's Mo and 4 bonds between its O and the face's Mo", "shortest_distances_Å": {"its C to the face's Mo": 2.18, "its O to the face's Mo": 2.1}, "its_most_stretched_bond": "C–O, by 13%", "bader_charge_of_the_bound_molecule_e": -1.48, "binding_energy_eV": {"r²SCAN+rVV10": -3.16, "rev-vdW-DF2": -2.69, "optB88-vdW": -2.73, "spread": "0.47 eV (15%)"}, "vibrations": "calculated", "desorption": {"log10_prefactor_per_second_at_400_C": 19.4, "log10_rate_constant_per_second": {"r²SCAN+rVV10": [-10.9, 0.1], "rev-vdW-DF2": [-6.4, -0.6, 3.0], "optB88-vdW": [-6.8, -0.9, 2.8]}}}, "fastest_reaction_by_r²SCAN+rVV10_at_400_C": {"equation": "Hthd → thd* + H*, by O–H scission", "sort": "scission of its O–H bond", "lengths_at_its_top_Å": {"O–H, parting": 1.21}, "bader_charge_of_the_gas's_atoms_at_its_end_e": -2.31, "reaction_energy_eV": {"r²SCAN+rVV10": -4.59, "rev-vdW-DF2": -4.02, "optB88-vdW": -4.03, "spread": "0.57 eV (12%)"}, "vibrations": "calculated", "log10_prefactor_per_second_at_400_C": 13.3}, "other_reactions": [{"equation": "Hthd → C₁₁H₁₉O₂* + H*, by C–H scission", "doubts": ["Some of these results are doubtful; see the notes after them."], "r²SCAN+rVV10": {"reaction_energy_eV": -3.47}, "notes_on_the_results": {"doubts": ["Its reaction energy is that of a lower form of the product, to which no way was calculated."]}}]}, "Si₃N₄": {"cell": "2.33 nm², 210 atoms before the gas, 1×1 k-points and 540 eV", "whole_molecule": {"held_by": "1 hydrogen bond between its O and the face's H", "shortest_distances_Å": {"its O to the face's H": 2.29}, "bader_charge_of_the_bound_molecule_e": 0.0, "binding_energy_eV": {"r²SCAN+rVV10": -0.86, "rev-vdW-DF2": -0.73, "optB88-vdW": -1.03, "HSE06-D3(BJ)": -0.88, "ωB97M-V": -0.98, "spread": "0.30 eV (35%)"}, "vibrations": "calculated", "desorption": {"log10_prefactor_per_second_at_400_C": 17.7, "log10_rate_constant_per_second": {"r²SCAN+rVV10": [10.9, 12.5, "at once"], "rev-vdW-DF2": [12.2, "at once", "at once"], "optB88-vdW": [9.2, 11.2], "HSE06-D3(BJ)": [10.7, 13.2], "ωB97M-V": [9.7, 11.5, 12.6]}}}, "fastest_reaction_by_r²SCAN+rVV10_at_400_C": {"equation": "NH₂* + Hthd → thd* + NH₃", "doubts": ["Some of these results are doubtful; see the notes after them."], "sort": "condensation of its O–H with the face's N–H group", "lengths_at_its_top_Å": {"O–H, parting": 3.07, "H–N, forming": 1.05, "Si–O, forming": 2.1}, "reaction_energy_with_the_by_product_in_the_gas_eV": {"r²SCAN+rVV10": -0.44, "rev-vdW-DF2": -0.34, "optB88-vdW": -0.61, "HSE06-D3(BJ)": -0.54, "ωB97M-V": -0.63, "spread": "0.29 eV (66%)"}, "vibrations": "calculated", "log10_prefactor_per_second_at_400_C": 11.6, "notes_on_the_results": {"doubts": ["Its saddle is that of one stage of the reaction, and wasn't joined to the reactants and the product, so a higher one may lie on the way."]}}, "other_reactions": [{"equation": "Hthd → thd* + H*, by O–H scission, opening one of the face's Si–N bonds", "r²SCAN+rVV10": {"reaction_energy_eV": -0.59}, "notes_on_the_results": {"doubts": ["At 400 °C its product mostly falls back."]}}]}}, "inhibitor_layers": {"Mo(110)": {"form": "a layer of C₁₁H₁₉O₂ from Hthd, held by C–Mo and O–Mo bonds (Hthd → C₁₁H₁₉O₂* + ½ H₂)", "molecules_in_the_cell": 2, "molecules_per_nm2": 1.3, "height_Å": 5.4, "bonds_to_the_face": {"C–Mo": {"for_each_molecule": 4.0, "mean_Å": 2.33}, "O–Mo": {"for_each_molecule": 5.0, "mean_Å": 2.19}}, "share_of_the_face_hidden_from_above": 0.71, "widest_opening_with_one_missing_Å": 6.6, "energy_of_adding_the_first_eV": {"r²SCAN+rVV10": -3.84, "rev-vdW-DF2": -3.44, "optB88-vdW": -3.49, "spread": "0.40 eV (10%)"}, "loss_by_H₂": {"equation": "C₁₁H₁₉O₂* + H₂ → Hthd + H*", "doubts": ["Some of these results are doubtful; see the notes after them."], "note": "In r²SCAN+rVV10 its top is crossed far faster than this, and the rate is set by the escape of what leaves.", "reaction_energy_with_the_by_product_adsorbed_eV": {"r²SCAN+rVV10": 0.11, "rev-vdW-DF2": 0.22, "optB88-vdW": 0.3, "spread": "0.19 eV (173%)"}, "reaction_energy_with_the_by_product_in_the_gas_eV": {"r²SCAN+rVV10": 3.0, "rev-vdW-DF2": 2.72, "optB88-vdW": 2.92, "spread": "0.28 eV (9%)"}, "vibrations": "calculated", "log10_rate_per_molecule_per_second": {"r²SCAN+rVV10": [-19.7, -13.0, -8.8], "rev-vdW-DF2": [-10.9, -7.1], "optB88-vdW": [-18.9, -12.4, -8.3]}, "notes_on_the_results": {"doubts": ["One of its bonds parts where no saddle was located, so its saddle is that of another stage.", "This is of H₂'s binding. The bound molecule has a bond far longer than in the gas (H–H, by 23%), so it's only loosely called whole."]}}}, "Si₃N₄": {"form": "a layer of C₁₁H₁₉O₂ from Hthd, held by O–Si bonds, in place of some of the face's NH₂ (Hthd + NH₂* → C₁₁H₁₉O₂* + NH₃)", "molecules_in_the_cell": 2, "molecules_per_nm2": 1.7, "height_Å": 5.0, "bonds_to_the_face": {"O–Si": {"for_each_molecule": 1.0, "mean_Å": 1.68}}, "hydrogen_bonds": {"the face's N–H to its O": {"for_each_molecule": 2.0, "mean_Å": 2.08}}, "share_of_the_face_hidden_from_above": 0.9, "widest_opening_from_above_Å": 1.4, "widest_opening_with_one_missing_Å": 5.1, "face's_protons_left_in_the_cell": {"N–H": 11}, "energy_of_adding_the_first_eV": {"r²SCAN+rVV10": -0.5, "rev-vdW-DF2": -0.41, "optB88-vdW": -0.69, "HSE06-D3(BJ)": -0.6, "ωB97M-V": -0.7, "spread": "0.29 eV (58%)"}, "loss_by_heat": {"equation": "C₁₁H₁₉O₂* + H* → Hthd", "doubts": ["Some of these results are doubtful; see the notes after them."], "reaction_energy_with_the_by_product_in_the_gas_eV": {"r²SCAN+rVV10": 3.96, "rev-vdW-DF2": 3.6, "optB88-vdW": 4.15, "HSE06-D3(BJ)": 4.0, "ωB97M-V": 4.27, "spread": "0.67 eV (17%)"}, "vibrations": "calculated", "log10_rate_per_molecule_per_second": {"r²SCAN+rVV10": [-18.2, -4.8], "rev-vdW-DF2": [-14.8, -7.4], "optB88-vdW": [-20.0, -11.4, -6.0], "HSE06-D3(BJ)": [-18.5, -10.3, -5.1], "ωB97M-V": [-21.2, -6.8]}, "notes_on_the_results": {"doubts": ["Its energy rises all the way to its products, with no transition state.", "On its path the molecule comes near its periodic image, so the values include that contact."]}}, "loss_by_H₂": {"equation": "C₁₁H₁₉O₂* + H₂ → Hthd + H*", "doubts": ["Some of these results are doubtful; see the notes after them."], "reaction_energy_with_the_by_product_in_the_gas_eV": {"r²SCAN+rVV10": 1.1, "rev-vdW-DF2": 0.99, "optB88-vdW": 1.49, "HSE06-D3(BJ)": 1.09, "ωB97M-V": 1.37, "spread": "0.50 eV (45%)"}, "vibrations": "calculated", "log10_rate_per_molecule_per_second": {"r²SCAN+rVV10": [-16.2, -11.9, -9.2], "rev-vdW-DF2": [-15.7, -11.5, -8.9], "optB88-vdW": [-16.4, -12.1, -9.3], "HSE06-D3(BJ)": [-16.1, -11.9, -9.2], "ωB97M-V": [-17.8, -13.2, -10.2], "spread": [2.1, 1.7, 1.3]}, "notes_on_the_results": {"doubts": ["On its path the molecule comes near its periodic image, so the values include that contact.", "This is of H₂'s binding. No bound state of the whole molecule was found."]}}, "notes_on_the_results": {"doubts": ["By r²SCAN+rVV10 this form wouldn't be taken up in 100 s at 100 Pa and then stay for a second, between 100 and 300 °C, so the layer may not form."]}}}, "precursor_on_a_full_layer": {"Mo(110)": {"cell": "1.54 nm², with 152 atoms in the slab and its layer, 2×2 k-points and a cutoff of 540 eV", "not_searched": ["No further reaction was searched, since in the learned potential the precursor reacts freely with the face itself."], "whole_molecule": "No adsorbed state in which it stays whole is given.", "fastest_reaction_by_r²SCAN+rVV10_at_400_C": {"equation": "MoO₂Cl₂ → MoO₂Cl* + Cl*", "doubts": ["Some of these results are doubtful; see the notes after them."], "sort": "scission of its Mo–Cl bond", "reaction_energy_eV": {"r²SCAN+rVV10": -5.55, "rev-vdW-DF2": -4.94, "optB88-vdW": -4.95, "spread": "0.61 eV (11%)"}, "vibrations": "from the clean face", "notes_on_the_results": {"doubts": ["No barrier was found on the path to its product, so its rate is an upper limit.", "That nothing hinders its way from the gas is the learned potential's finding alone."]}}, "other_reactions": [{"equation": "MoO₂Cl₂ → its products* (Mo–O parted and Mo–Cl parted)", "doubts": ["Some of these results are doubtful; see the notes after them."], "r²SCAN+rVV10": {"reaction_energy_eV": -6.02}, "notes_on_the_results": {"doubts": ["No barrier was found.", "That nothing hinders its way from the gas is the learned potential's finding alone."]}}], "notes_on_the_results": {"doubts": ["No sound bound state of the whole precursor was found, but a pose reacted as DFT relaxed it."]}}, "Si₃N₄": {"note": "These take the layer as given, though r²SCAN+rVV10 doesn't show it to stay at 250 or 400 or 550 °C.", "cell": "1.16 nm², with 163 atoms in the slab and its layer, 1×1 k-points and a cutoff of 540 eV", "doubts": ["Some of these results are doubtful; see the notes after them."], "whole_molecule": {"held_by": "no bond or hydrogen bond, going by distances", "shortest_distances_Å": {"its O to an inhibitor's H": 2.54}, "height_of_its_Mo_above_the_undisturbed_layer's_highest_heavy_atom_Å": 1.4, "bader_charge_of_the_bound_molecule_e": -0.07, "binding_energy_eV": {"r²SCAN+rVV10": -0.4, "rev-vdW-DF2": -0.35, "optB88-vdW": -0.52, "HSE06-D3(BJ)": -0.46, "spread": "0.17 eV (43%)"}, "vibrations": "estimated", "desorption": {"log10_rate_constant_per_second": {"r²SCAN+rVV10": ["at once", "at once", "at once"], "rev-vdW-DF2": ["at once", "at once", "at once"], "optB88-vdW": [12.8, "at once", "at once"], "HSE06-D3(BJ)": ["at once", "at once", "at once"]}}}, "notes_on_the_results": {"doubts": ["D3's coefficients for Mo switch near these structures, by a step of about 0.14 eV for each such atom, so HSE06-D3(BJ)'s values are less sure."]}}}, "precursor_on_a_layer_with_one_molecule_missing": {"Mo(110)": {"cell": "1.54 nm², with 120 atoms in the slab and its layer, 2×2 k-points and a cutoff of 540 eV", "not_searched": ["No further reaction was searched, since in the learned potential the precursor reacts freely with the face itself."], "whole_molecule": {"held_by": "bonding of its Mo to the face's Mo, bonding of its O to the face's Mo and bonding of its Cl to the face's Mo", "shortest_distances_Å": {"its Mo to the face's Mo": 2.54}, "height_of_its_Mo_above_the_undisturbed_layer's_highest_heavy_atom_Å": -2.4, "bader_charge_of_the_bound_molecule_e": -2.29, "binding_energy_eV": {"r²SCAN+rVV10": -4.96, "rev-vdW-DF2": -4.45, "optB88-vdW": -4.45, "spread": "0.51 eV (10%)"}, "vibrations": "estimated", "desorption": {"log10_prefactor_per_second_at_400_C": 18.2, "log10_rate_constant_per_second": {"r²SCAN+rVV10": [-28.5, -18.1, -11.5], "rev-vdW-DF2": [-23.6, -14.3, -8.4], "optB88-vdW": [-23.7, -14.3, -8.4], "spread": [4.9, 3.8, 3.1]}}}, "fastest_reaction_by_r²SCAN+rVV10_at_400_C": {"equation": "MoO₂Cl₂ → MoO₂Cl* + Cl*", "doubts": ["Some of these results are doubtful; see the notes after them."], "sort": "scission of its Mo–Cl bond", "reaction_energy_eV": {"r²SCAN+rVV10": -5.58, "rev-vdW-DF2": -5.05, "optB88-vdW": -5.07, "spread": "0.53 eV (9%)"}, "vibrations": "from the clean face and estimated", "notes_on_the_results": {"doubts": ["No barrier was found on the path to its product, so its rate is an upper limit.", "That nothing hinders its way from the gas is the learned potential's finding alone."]}}, "other_reactions": [{"equation": "MoO₂Cl₂ → its products* (Mo–Cl parted)", "doubts": ["Some of these results are doubtful; see the notes after them."], "r²SCAN+rVV10": {"reaction_energy_eV": -5.65}, "notes_on_the_results": {"doubts": ["No barrier was found.", "That nothing hinders its way from the gas is the learned potential's finding alone."]}}]}, "Si₃N₄": {"note": "These take the layer as given, though r²SCAN+rVV10 doesn't show it to stay at 250 or 400 or 550 °C.", "cell": "1.16 nm², with 134 atoms in the slab and its layer, 1×1 k-points and a cutoff of 540 eV", "whole_molecule": {"held_by": "bonding of its Mo to the face's N, hydrogen bonding of its Cl to the face's H and hydrogen bonding of its O to the face's H", "shortest_distances_Å": {"its O to the face's H": 2.2, "its Cl to the face's H": 2.36, "its Mo to the face's N": 2.27}, "height_of_its_Mo_above_the_undisturbed_layer's_highest_heavy_atom_Å": -3.1, "bader_charge_of_the_bound_molecule_e": -0.25, "binding_energy_eV": {"r²SCAN+rVV10": -1.08, "rev-vdW-DF2": -0.92, "optB88-vdW": -1.19, "HSE06-D3(BJ)": -1.33, "spread": "0.41 eV (38%)"}, "vibrations": "estimated", "desorption": {"log10_prefactor_per_second_at_400_C": 17.4, "log10_rate_constant_per_second": {"r²SCAN+rVV10": [6.8, 9.2, 10.6], "rev-vdW-DF2": [8.3, 10.4, 11.6], "optB88-vdW": [5.7, 8.3], "HSE06-D3(BJ)": [4.4, 7.3, 9.1]}}}, "fastest_reaction_by_r²SCAN+rVV10_at_400_C": {"equation": "N–H* + MoO₂Cl₂ → N–MoO₂Cl* + HCl", "sort": "exchange of its Cl with the face's N–H", "lengths_at_its_top_Å": {"N–H, parting": 1.36, "Mo–Cl, parting": 3.58, "Mo–N, forming": 2.01}, "reaction_energy_with_the_by_product_in_the_gas_eV": {"r²SCAN+rVV10": 0.09, "rev-vdW-DF2": 0.12, "optB88-vdW": -0.06}, "desorption_barrier_of_the_by_product_eV": {"r²SCAN+rVV10": 0.41, "rev-vdW-DF2": 0.37, "optB88-vdW": 0.44, "HSE06-D3(BJ)": 0.39, "spread": "0.07 eV (17%)"}, "vibrations": "calculated and estimated", "log10_prefactor_per_second_at_400_C": 13.2, "notes_on_the_results": {"doubts": ["The search met a form of the layer that lies 0.19 eV below the one that it was given, and its energies count from that."]}}, "other_reactions": [{"equation": "[C₁₁H₁₉O₂]* + MoO₂Cl₂ → Cl* + [C₁₁H₁₉O₂]MoO₂Cl, where the inhibitor's group is in square brackets", "r²SCAN+rVV10": {"reaction_energy_with_the_by_product_in_the_gas_eV": -0.03}, "notes_on_the_results": {"doubts": ["The search met a form of the layer that lies 0.19 eV below the one that it was given, and its energies count from that."]}}], "notes_on_the_results": {"doubts": ["The search met a form of the layer that lies 0.19 eV below the one that it was given, and its energies count from that."]}}}, "comparison": {"about": "These are calculated steps on ideal slabs, and no forecast of whether or where a film grows, even where the methods agree. A rule that we built on such steps called 22 of 50 published cases of selective deposition rightly (44%), where always saying “no selectivity” gets 25. What follows comes from the same states as the rates above. The precursor's uptake is how often an empty site gains it for at least a second. Where the bound molecule stays that long, every collision is assumed to count, less any that a calculated saddle before that state turns back. Otherwise it's the collisions times the chance of its likeliest reaction that leaves its central atom there. It has a range where a product can fall back or carry that atom off, or where the whole molecule, if it ignored its neighbours, would fill most sites but leaves within a second, as the further step that uses that state up takes a second or no time. Where r²SCAN+rVV10 has a by-product leave within that second, its calculated exit is the further step, and gives no range. By our own criterion the inhibitor stays where a lone molecule takes the layer's form within 100 s at 100 Pa, and then can't return to the gas within a second. A form that loses an H to a metal, or an acidic one to a bare metallic nitride's N or a metal's adsorbed O (whose hop to the metal is assumed), stays instead unless it's over 0.2 eV uphill in free energy, with that H adsorbed or gone as H₂ at 0.1 Pa, and always where we lack the H's energy. The layer is then taken to be complete, unless heat removes one of its molecules, or takes one over the top of a scission on a metal (other than a β hydrogen's), within a second, which may only thin it, and the precursor then has no rate. Nor has it where a form that wouldn't last crosses such a top, or loses one of two fragments other than H, sooner than it returns to the gas. Otherwise, where no form stays the surface is taken to be clean, though a few molecules may still break there, and where only another form does, whose layer wasn't calculated, the precursor has no rate. A layer is full by our own cut-off on what a further molecule gains, and a missing molecule's site is as it was before the inhibitor came. Further bonds, cross-links and reactions of a molecule's leftover ligands are left out, and only a few sorts of loss were searched. A form that has given off a by-product is assumed not to return, though on a hydroxylated oxide it might, by taking a neighbouring OH's proton.", "the_inhibitor's_fate": {"Mo(110)": {"note": "These leave out its decomposition, which has no calculated rate.", "r²SCAN+rVV10": ["stays unless it decomposes", "stays unless it decomposes", "stays unless it decomposes"], "rev-vdW-DF2": ["stays unless it decomposes", "stays unless it decomposes", "stays unless it decomposes"], "optB88-vdW": ["stays unless it decomposes", "stays unless it decomposes", "stays unless it decomposes"]}, "Si₃N₄": {"r²SCAN+rVV10": ["reacts too slowly to stay", "reacts too slowly to stay", "reacts too slowly to stay"], "rev-vdW-DF2": ["reacts too slowly to stay", "reacts too slowly to stay", "reacts too slowly to stay"], "HSE06-D3(BJ)": ["reacts too slowly to stay", "reacts too slowly to stay", "reacts too slowly to stay"], "ωB97M-V": ["reacts too slowly to stay", "reacts too slowly to stay", "reacts too slowly to stay"]}}}, "run_times": {"about": "Measured hours of all the calculations that this pair draws on, most of which other records share. A card is a GPU.", "programs": ["dft", "dft", "PET-MAD-S 1.6.0", "dft-python", "simple-dftd3 1.7"], "r²SCAN+rVV10": {"core_hours": 2226.34}, "rev-vdW-DF2": {"core_hours": 169.3}, "optB88-vdW": {"core_hours": 158.12}, "HSE06-D3(BJ)": {"core_hours": 51.39, "card_hours": 0.04}, "ωB97M-V": {"core_hours": 179.43, "card_hours": 0.13}, "searches, and other runs": {"core_hours": 754.21, "card_hours": 0.22}}}